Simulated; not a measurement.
{"fragment": "NH3", "formula": "H3N", "covered_by": "PhMe*, 2 in the cell, or 1.1 a nm²", "abbreviations": {"PhMe": "toluene, C7H8"}, "face": "Mo(110)", "about": "Part of a network of reactions for the thermal atomic layer deposition of Mo on itself. The slab was cut from the crystal at rev-vdW-DF2's lattice (a = 3.149 Å), and is 6.7 Å thick, with its lowest 50% of atoms held. In rev-vdW-DF2's tests of this slab with Cl, CO and an adatom, a finer k-mesh than the energies' moved an energy of adsorption by up to 0.03 eV (1.5%), a wider cell (where the site was the same) by 0.02 eV (0.8%), and more held layers by 0.02 eV (0.9%), where the percentages are of those energies' mean size. ", "method": "Plane-wave PAW DFT in our DFT code. rev-vdW-DF2 made the structures and vibrations, from starts that learned potentials proposed, and r²SCAN+rVV10, optB88-vdW and RPBE are single points on those structures. optB88-vdW is close kin to rev-vdW-DF2, so their agreement shows little. RPBE has no dispersion, so it binds large fragments too weakly, to the slab and to each other. A star marks what is adsorbed. Energies are electronic, with no zero-point energy unless they say so. PET-MAD ran with D3 dispersion. The slab is Mo100, with its lowest 50 atoms held, in a cell of 1.75 nm² by 25 Å, with a dipole correction. Its k-mesh is 2×2 shifted for structures and 3×3 for energies, which are extrapolated from a Gaussian smearing of 0.2 eV. Each energy had a search for lower electronic states. rev-vdW-DF2's also tested for a magnet, and the other methods have spin only where it found one. In a bond or a structure the slab's atoms are marked (s) and the layer's (l), and z is from the slab's highest atom under the layer alone. Atoms count as bonded within 1.22 times the sum of their covalent radii plus 0.1 Å, and hollows of different stacking aren't told apart. Wavenumbers are with the slab held still, so by the reduced mass the stretch of a bond to one of its atoms is too low, by up to about half where that atom is much the lighter. The layer is held still too, so the stretch of a heavy atom's bond to one of its light atoms can be several times too low. The layer's copies are spectators, and whatever the equation names is added to them. Every structure has that same count, which stay whole on the slab but are arranged anew, and its energy is taken against the layer alone, as its own search arranged it, which needn't be the lowest way. What is added can squeeze the spectators into the rest of a small cell, which can cost more than on a wide face at this coverage. Only a metal atom that is added, bare or in a complex, may bond to spectators, and not if one of its ligands is their like. Any other bond to one counts as another species, and so as another step. Whether such a layer would form, or last at a process's temperature, isn't tested here.", "the_layer_alone_in_rev-vdW-DF2": {"copies_by_their_bonds": {"C to 1 Mo (×3); C to 2 Mo (×2); C to 3 Mo": 2}}, "known_errors": ["Against 9 binding energies of H, O and small molecules on Ru, Rh and Ir, derived from measurements, the mean absolute error was 0.33 eV (29% of the mean size) in rev-vdW-DF2, 0.49 (43%) in r²SCAN+rVV10, 0.33 (29%) in optB88-vdW and 0.29 (25%) in RPBE. In rev-vdW-DF2, all of them were too strong. RPBE's error is mostly that of NH₃ and two alkanes, which it binds too weakly or not at all. In rev-vdW-DF2, 7 differences between them of over 0.2 eV (0.61 on average) were 25% off, and 100% had the right sign. So rev-vdW-DF2 missed our pass mark (0.2 eV and 25%, with differences under 50% off and 85% right in sign). Trends between faces are barely tested. No measured case had a halogen, a precursor or a large ligand, or was on Mo or a compound.", "That check is of clean faces. Among spectators only two values were checked, water's binding among O on Ru and CO's barrier to burning among O on Rh (with 0.44 of a layer, against the measured 0.5), and the mean absolute error was 0.18 eV (20% of the mean size) in rev-vdW-DF2, 0.33 (37%) in r²SCAN+rVV10, 0.18 (21%) in optB88-vdW and 0.27 (30%) in RPBE. These are too few for a pass.", "A lower arrangement may exist. A fragment that is no step's reactant has seldom had such a start.", "Of 161 random states and tops on covered faces, a search twice as long from another seed found one lower by over 0.1 eV for 29 (18%), by 1.12 eV at most, and only a higher one for 25. It found one for 1 of the 2 that had none.", "In 14 random cases with no spin in the narrower cells, VASP's r²SCAN+rVV10 gave the saddles' heights over their two ends within 0.008 eV of this program's on average (1.0% of their mean size), and 0.04 eV at worst."], "search": "The learned potential PET-MAD relaxed 69 starts, and then 32 changes to the lowest. Another learned potential relaxed the lowest again. DFT relaxed 4 of the proposed structures.", "reaction": "NH3(g) → NH3*", "its_energy_eV": {"covered": {"rev-vdW-DF2": -0.94, "r²SCAN+rVV10": -1.01, "optB88-vdW": -0.94, "RPBE": -0.46, "range": "0.55 eV, 66% of their mean size (0.07 eV without RPBE)", "signs": "agree"}, "clean": {"rev-vdW-DF2": -1.12, "r²SCAN+rVV10": -1.21, "optB88-vdW": -1.12, "RPBE": -0.67}}, "rise_from_the_clean_face_eV": {"rev-vdW-DF2": 0.18, "r²SCAN+rVV10": 0.2, "optB88-vdW": 0.17, "RPBE": 0.21, "range": "0.04 eV, 21% of their mean size (0.03 eV without RPBE)", "signs": "agree"}, "in_rev-vdW-DF2": {"bonded": "N to 1 Mo", "bonded_on_the_clean_face": "N to 1 Mo", "bonds_to_the_slab_Å": {"N1–Mo(s)": [2.31]}, "own_bonds_Å": {"N1–H2": 1.03, "N1–H3": 1.03, "N1–H4": 1.03}, "bader_charge_e": 0.03, "bader_charges_e": {"N1": -1.08, "H2": 0.36, "H3": 0.37, "H4": 0.37}, "work_function_eV": {"the_layer_alone": 3.99, "with_it": 3.68}, "wavenumbers_cm-1": "67 102 116 310 497 525 1123 1564 1573 3284 3400 3419", "to_the_nearest_spectators_Å": ["H4–H(l) 2.79", "H2–H(l) 2.98"], "structure_Å": "N1 0.00 0.00 2.29; H2 -0.91 -0.13 2.75; H3 0.59 -0.80 2.54; H4 0.44 0.85 2.65; Mo(s) -0.23 0.12 0.00; H(l) -1.40 2.88 2.13; H(l) -3.84 -0.47 2.39"}, "notes": ["Some of the clean face's values are from a cell of another width."], "run_times": ["a search for a fragment's layers with the learned potential PET-MAD (175 atoms): 1,630 s on 16 vCPUs (AMD EPYC).", "anneals by molecular dynamics, and relaxations with a learned potential, and not DFT (130 atoms): 56 s on one shared H100.", "relaxations with a learned potential, and not DFT, 2 runs (130 to 134 atoms): 2 s each on one shared H100.", "rev-vdW-DF2 relaxation of a slab in our DFT code, 8 runs (130 to 134 atoms): 280 to 505 s each on 16 vCPUs (AMD EPYC, Intel Xeon).", "rev-vdW-DF2 single point on a slab in our DFT code, with a search for lower electronic states, 3 runs (130 to 134 atoms): 67 to 798 s each on 16 vCPUs (AMD EPYC).", "a search for a fragment's poses with the learned potential PET-MAD (104 atoms): 131 s on 16 vCPUs (Intel Xeon).", "a search for a fragment's poses among spectators with the learned potential PET-MAD (134 atoms): 508 s on 16 vCPUs (Intel Xeon).", "r²SCAN+rVV10 single point on a slab in our DFT code, with a search for lower electronic states, 2 runs (130 to 134 atoms): 367 to 496 s each on 16 vCPUs (AMD EPYC, Intel Xeon).", "optB88-vdW single point on a slab in our DFT code, with a search for lower electronic states, 2 runs (130 to 134 atoms): 108 to 422 s each on 16 vCPUs (AMD EPYC, Intel Xeon).", "RPBE single point on a slab in our DFT code, with a search for lower electronic states, 2 runs (130 to 134 atoms): 120 to 208 s each on 16 vCPUs (Intel Xeon).", "rev-vdW-DF2 force constants of an adsorbate by finite differences in our DFT code (134 atoms): 866 s on 16 vCPUs (AMD EPYC)."]}